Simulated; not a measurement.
{"formula": "Ag5PSe4Br2", "space_group": "Amm2", "property": "relaxed structure and formation energy", "method": {"name": "r²SCAN+rVV10", "program": "dft"}, "notes": ["A learned potential took the relaxation's first steps, and DFT finished it. No distortion of lower symmetry was looked for, except any that an order of spins or orbitals brings, so the crystal may be unstable against one.", "The hull is built from a list of measured and predicted phases of these elements, in the same method. Most of those were relaxed by a learned potential and then loosely by DFT, which in a few left the potential's cell as it was.", "In our tests the cohesive energies of 22 transition metals missed by 0.4 eV per atom on average, and a compound carries its elements' errors in proportion.", "A label such as Ag1 counts that element's sites, in the structure's order.", "Our list of phases has no other structure of this formula, so none was compared.", "r²SCAN+rVV10 puts Cu's and Ag's filled d levels too high, so such a compound's gap is typically 0.6 to 1.1 eV too narrow, and can close."], "values": {"formation_energy_eV_per_atom": -0.246, "energy_above_hull_meV_per_atom": 0, "cohesive_energy_eV_per_atom": 3.01, "band_gap_eV": 1.21, "gap_is_direct": false, "least_direct_gap_eV": 1.33, "density_g_per_cm3": 6.03, "volume_Å3_per_atom": 23.99, "magnetic_order": "none", "dimensions_of_bonding": 3, "is_polar": true, "nearest_neighbours_Å": {"P–Se": 2.23, "Ag–Se": 2.59, "Ag–Br": 2.72}, "neighbours": {"Ag1": "2 Se at 2.62 Å and 2 Br at 2.73 Å [AgSe₂Br₂ tetrahedron, angles 93 to 115°]", "Ag2": "3 Se (1 at 2.59, 1 at 2.65 and 1 at 3.01 Å) and 2 Br at 2.72 and 3.08 Å [distorted AgSe₃Br₂ square pyramid]", "P": "4 Se (2 at 2.23 and 2 at 2.25 Å)", "Se1": "1 P at 2.23 Å and 3 Ag (1 at 2.62 and 2 at 2.65 Å)", "Se2": "1 P at 2.25 Å and 4 Ag (2 at 2.59 and 2 at 3.01 Å)", "Br": "5 Ag (2 at 2.72, 1 at 2.73 and 2 at 3.08 Å)"}, "shortest_distances_of_other_pairs_Å": {"Ag–Ag": 3.37}, "lowest_mixture_of_other_formulas": [{"formula": "Ag2PSe3", "space_group": "P2_12_12_1", "share_of_atoms": 0.429, "formation_energy_eV_per_atom": -0.162, "structure_is_from": "the Materials Project"}, {"formula": "AgBr", "space_group": "Fm-3m", "share_of_atoms": 0.333, "formation_energy_eV_per_atom": -0.436, "structure_is_from": "the Materials Project"}, {"formula": "Ag7PSe6", "space_group": "P2_13", "share_of_atoms": 0.167, "formation_energy_eV_per_atom": -0.146, "structure_is_from": "the Materials Project"}, {"formula": "AgSe2", "space_group": "Pa-3", "share_of_atoms": 0.071, "formation_energy_eV_per_atom": -0.088, "structure_is_by_analogy": true}], "energy_above_that_mixture_meV_per_atom": -1}, "structure": {"cell": {"a": 7.753, "b": 11.756, "c": 6.317}, "sites": [["Ag", "2a", 0, 0, 0], ["Ag", "8f", 0.279, 0.1998, 0.4494], ["P", "2b", 0.5, 0, 0.0541], ["Se", "4c", 0.265, 0, 0.2573], ["Se", "4e", 0.5, 0.1484, 0.8301], ["Br", "4d", 0, 0.1687, 0.7036]], "relaxed_in": "r²SCAN+rVV10", "before_relaxation": {"source": "a calculated one, made by putting other elements into a structure from the Materials Project or the Crystallography Open Database and relaxing it with the learned potential PET-OMat", "space_group": "Amm2", "cell": {"a": 7.821, "b": 11.75, "c": 6.616}, "sites": [["Ag", "2a", 0, 0, 0], ["Ag", "8f", 0.2846, 0.1924, 0.4735], ["P", "2b", 0.5, 0, 0.0677], ["Se", "4c", 0.2626, 0, 0.2604], ["Se", "4e", 0.5, 0.1516, 0.8526], ["Br", "4d", 0, 0.1695, 0.709]]}}, "notes_on_the_results": {"notes": ["Through its 2 Se and 2 Br, Ag1 shares corners with 12 Ag (Ag–Br/Se–Ag 91 to 120°) and 2 P. Through its 3 Se and 2 Br, Ag2 shares edges with 4 Ag, and corners with 8 Ag (Ag–Br/Se–Ag 91 to 142°) and 3 P. Through its 4 Se, P shares corners with 14 Ag.", "The formation energy is relative to fcc Ag, black P (measured enthalpies usually start from red P or else from white P, which lies higher), trigonal Se and solid Br₂.", "The relaxed crystal is itself among the listed phases, one from OQMD.", "No moments survive from a start with parallel spins.", "The band gap is indirect, from a point near k = (0, 1, 0.17) to Γ. The least direct gap lies at Γ. Here k is in the reciprocal axes of the conventional cell."], "on_the_method": {"known_error": "On compounds with a large volume per atom in our tests, it missed measured formation enthalpies by 0.06 eV per atom and volumes by 1.7% on average. Its competing phases and elements may have used any of our builds. Put on one zero, their energies agreed within 0.13 meV per atom in nine of ten, but about one magnetic run in fifty ended in another state."}}, "run_times": {"relaxation_and_ground_state": ["The learned potential PET-MAD, first guess at the structure, which DFT may not use (12 atoms): 7 s on 4 vCPUs (AMD EPYC).", "r²SCAN+rVV10 single point, 2 runs (12 atoms): 23 s (36 k-points, spin-polarised) and 40 s (144 k-points) on 4 vCPUs (Intel Xeon).", "r²SCAN+rVV10 relaxation (12 atoms, 36 k-points, 7 steps): 35 s on 4 vCPUs (Intel Xeon).", "r²SCAN+rVV10 single point with band energies (12 atoms, 36 k-points, bands at 67 k-points): 23 s on 16 vCPUs (Intel Xeon).", "r²SCAN+rVV10 single point with band energies (12 atoms, 36 k-points, bands at 33 k-points): 29 s on 4 vCPUs (Intel Xeon).", "Together these used 15 vCPU-minutes."]}}